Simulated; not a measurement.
{"formula": "BeCN2", "space_group": "Cm", "property": "refractive index and optical absorption", "method": {"name": "r²SCAN+rVV10 by independent particles, moved to HSE06's gap, without excitons, local fields, phonons or spin–orbit coupling", "program": "dft", "known_error": "In our tests on 54 crystals with direct gaps over 1.2 eV, it missed the refractive index measured below the gap by 3% on average, while Abbe numbers were about a quarter too high, and absorption near the edge was often only half the measured."}, "notes": ["Local fields would lower the index and the absorption most for light polarised perpendicular to its layers. In our tests on four layered semiconductors, that index less the one within the layers was 0.2 to 0.6 too high, so a large birefringence may be half the real one, and a small one many times too small or of the wrong sign.", "The onsets share the error of HSE06's gap. In our tests on 150 semiconductors to which it gave 1 to 4 eV, HSE06 missed the measured gap by 0.3 eV on average, and was up to about 1 eV too narrow in ionic ones.", "Coordinates of k are in the reciprocal axes of the conventional cell.", "The remaining notes are on the crystal's structure and ground state.", "The gap in r²SCAN+rVV10 is typically 20 to 30% too narrow, by our tests."], "caution": "The crystal's structure or ground state is in some doubt; see the notes after the results.", "structure": {"cell": {"a": 6.622, "b": 2.461, "c": 4.56, "beta": 107.24}, "sites": [["Be", "2a", 0, 0, 0], ["C", "2a", 0.4977, 0, 0.4811], ["N", "2a", 0.0003, 0, 0.6427], ["N", "2a", 0.494, 0, 0.1969]], "relaxed_in": "r²SCAN+rVV10", "starting_structure": "a calculated one from the Alexandria database"}, "values": {"refractive_index_at_long_wavelengths": 2.0, "electronic_permittivity": 3.99, "refractive_index_at_589_nm": 2.05, "refractive_index_at_589_nm_by_polarisation": {"perpendicular to the bc plane": 1.68, "along b": 2.2, "along c": 2.23}, "birefringence_at_long_wavelengths": 0.501, "birefringence_at_589_nm": 0.546, "abbe_number": 26, "onset_of_direct_absorption_at_1_per_μm_eV": 5.39, "onset_above_band_gap_eV": 1.63, "onset_of_direct_absorption_at_10_per_μm_eV": 5.44, "direct_absorption_at_589_nm_per_μm": 0, "efficiency_of_an_ideal_solar_cell_0.5_μm_thick_by_direct_absorption_percent": 0.0}, "ground_state": {"method": "r²SCAN+rVV10", "program": "dft", "energy_above_hull_meV_per_atom": 117, "magnetic_order": "none"}, "notes_on_the_results": {"notes": ["Every transition is moved up by 1.04 eV, which makes the least direct gap 4.05 eV, as in HSE06. The band gap in HSE06 is 3.76 eV, and without phonons nothing is absorbed between the two.", "The transition across r²SCAN+rVV10's least direct gap, at the zone-boundary point k = (1, 0, 0), is forbidden or nearly so: its Kane energy 2|p|²/m is under 0.01 eV. The first transition at that point whose mean Kane energy is 1 eV or more lies 2.08 eV higher.", "Direct absorption that is under 1 per μm, but can still matter in a thick piece, begins at the least direct gap of 4.05 eV.", "The polarisations' onsets lie close together: their spread, from where one reaches 1 per μm to where all do, is 0.08 eV.", "Up to 11 eV, the mean ε₂, smoothed, has a peak of 12 at 5.9 eV.", "The remaining notes are on the crystal's structure and ground state.", "The crystal lies 117 meV per atom above another structure of this formula, one from our own calculations in space group Cmc2_1."]}, "run_times": {"this_property": ["HSE06 single point (4 atoms, 288 k-points): 6 s on 16 vCPUs (AMD EPYC).", "r²SCAN+rVV10 single point with independent-particle optics, 2 runs (4 atoms, 480 k-points): 8 s (1 k-point for the optics, 7 empty bands) and 25 s (10 empty bands) on 4 vCPUs (AMD EPYC).", "Together these used 3.8 vCPU-minutes."]}}